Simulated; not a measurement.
{"formula": "YRhPd2Ga4", "space_group": "R-3m", "property": "relaxed structure and formation energy", "method": {"name": "r²SCAN", "program": "dft", "known_error": "On alloys and other crystals with few anions or none in our tests, it missed measured formation enthalpies by 0.05 eV per atom and volumes by 1.5% on average. Its competing phases and elements may have used any of our builds. Put on one zero, their energies agreed within 0.13 meV per atom in nine of ten, but about one magnetic run in fifty ended in another state."}, "notes": ["A learned potential took the relaxation's first steps, and DFT finished it. No distortion of lower symmetry was looked for, except any that an order of spins or orbitals brings, so the crystal may be unstable against one.", "The hull is built from a list of measured and predicted phases of these elements, in the same method. Most of those were relaxed by a learned potential and then loosely by DFT, which in a few left the potential's cell as it was.", "In our tests the cohesive energies of 22 transition metals missed by 0.4 eV per atom on average, and a compound carries its elements' errors in proportion.", "The states at the Fermi level are averaged over about 0.1 eV.", "A label such as Ga1 counts that element's sites, in the structure's order.", "The formation energy is relative to hcp Y (ferromagnetic in r²SCAN, unlike the real metal; the moments lower that metal by about 40 meV per Y atom), fcc Rh, fcc Pd (ferromagnetic in r²SCAN, unlike the real metal; the moments lower that metal by about 10 meV per Pd atom) and α-Ga.", "Our list of phases has no other structure of this formula, so none was compared."], "structure": {"cell": {"a": 4.22, "c": 26.191}, "sites": [["Y", "3a", 0, 0, 0], ["Rh", "3b", 0, 0, 0.5], ["Pd", "6c", 0, 0, 0.2368], ["Ga", "6c", 0, 0, 0.1332], ["Ga", "6c", 0, 0, 0.4]], "relaxed_in": "r²SCAN", "before_relaxation": {"source": "a calculated one from the Alexandria database", "space_group": "R-3m", "cell": {"a": 4.278, "c": 26.016}, "sites": [["Y", "3a", 0, 0, 0], ["Rh", "3b", 0, 0, 0.5], ["Pd", "6c", 0, 0, 0.2381], ["Ga", "6c", 0, 0, 0.1327], ["Ga", "6c", 0, 0, 0.3984]]}}, "values": {"formation_energy_eV_per_atom": -0.696, "energy_above_hull_meV_per_atom": 91, "cohesive_energy_eV_per_atom": 4.34, "band_gap_eV": 0.0, "states_at_fermi_level_per_eV_per_atom": 0.36, "unenhanced_sommerfeld_coefficient_mJ_per_K2_per_mol_of_atoms": 0.85, "density_g_per_cm3": 8.43, "volume_Å3_per_atom": 16.83, "magnetic_order": "none", "dimensions_of_bonding": 3, "is_polar": false, "nearest_neighbours_Å": {"Pd–Ga": 2.56, "Rh–Ga": 2.59, "Y–Ga": 3.0}, "neighbours": {"Y": "6 Ga at 3.00 Å [octahedron]", "Rh": "8 Ga (6 at 2.59 and 2 at 2.62 Å) and 6 Pd at 3.05 Å", "Pd": "7 Ga (3 at 2.56, 3 at 2.62 and 1 at 2.71 Å) and 3 Rh at 3.05 Å", "Ga1": "3 Rh at 2.59 Å, 4 Pd (3 at 2.62 and 1 at 2.71 Å) and 6 Ga (3 at 2.99 and 3 at 3.00 Å)", "Ga2": "3 Pd at 2.56 Å, 1 Rh at 2.62 Å, 3 Ga at 2.99 Å and 3 Y at 3.00 Å"}, "shortest_distances_of_other_pairs_Å": {"Y–Pd": 3.51}, "lowest_mixture_of_other_formulas": [{"formula": "YPd6Ga4", "space_group": "P-6m2", "share_of_atoms": 0.458, "formation_energy_eV_per_atom": -0.785, "structure_is_from": "Alexandria"}, {"formula": "Y2Rh3Ga9", "space_group": "Cmcm", "share_of_atoms": 0.438, "formation_energy_eV_per_atom": -0.766, "structure_is_from": "the Materials Project"}, {"formula": "Y2Rh3Ga5", "space_group": "Ibam", "share_of_atoms": 0.104, "formation_energy_eV_per_atom": -0.876, "structure_is_from": "OQMD"}], "energy_above_that_mixture_meV_per_atom": 91}, "notes_on_the_results": {"notes": ["No lower state came from starting with parallel or opposed spins."]}, "run_times": {"relaxation_and_ground_state": ["The learned potential PET-MAD, first guess at the structure, which DFT may not use (8 atoms): 18 s on 4 vCPUs (AMD EPYC).", "r²SCAN single point, 7 runs (8 atoms): from 10 s (338 k-points, light settings) to 26 s (722 k-points) on 4 vCPUs (Intel Xeon), summing to 2.0 min.", "r²SCAN single point, 2 runs (16 atoms, spin-polarised, light settings): 6 s (169 k-points) and 28 s (196 k-points) on 16 vCPUs.", "r²SCAN relaxation (8 atoms, 338 k-points, 7 steps): 6 s on 16 vCPUs (AMD EPYC).", "r²SCAN single point with band energies (8 atoms, 392 k-points, bands at 180 k-points): 7 s on 16 vCPUs (AMD EPYC).", "Together these used 22 vCPU-minutes."]}}